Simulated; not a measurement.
{"formula": "Ca3Ta3MoN8", "space_group": "R-3m", "property": "orbital make-up of the electronic states", "method": {"name": "r²SCAN, with Löwdin's projections of the states", "program": "our DFT code", "known_error": "In our tests on 61 crystals, our DFT code and VASP agreed within 0.05 eV on a centre and 1 point on a share nine times in ten, but another choice of orbitals often changes a share by 10 to 60% of itself, and typically moves a centre by 0.1 eV, or by 0.3 for an early metal's d and 0.7 for a metal's p."}, "notes": ["Our DFT code projects the states on free atoms' orbitals, made orthogonal by Löwdin's method, and our own script averages over energy, so counts and shares are approximate.", "A shell's centre is the mean energy of the middle 80% of its filled states, over all its element's atoms, and its marks are the means around their 10% and 90% points. Its count includes its share of the bonds, so a formally empty shell has one too.", "What a shell has below the lowest energy that is counted, as in the 2s bands of N, O and F, is left out, so its count can be short.", "Energies are from the Fermi level, and states are counted down to −12 eV. A shell may have gaps between its marks, so its centre is a mean and needn't be a level. Weight in a distant band can pull a mark far out, and the centre too.", "Densities of states are of both spins, and are converged to about 5%, except beside narrow peaks and in dips. Those at the Fermi level are averaged over about 0.1 eV, so beside a steep edge they take in its tail.", "The rest of the states lies in shells that aren't named, such as most elements' outer s, or in no orbital, as between the atoms. Most metals' empty p shells aren't projected on, so their neighbours' counts and shares take in part of that weight.", "The empty d shell of Ca is projected on for the shares, and not for the counts.", "The d shell of Ca is wide enough to take in part of the neighbours' states, so its weight at the Fermi level can be too high.", "These states are calculated without spin–orbit coupling, which would split Ta 5d.", "The remaining notes are on the crystal's structure and ground state.", "r²SCAN can give a metal moments that are too large, or that the real one lacks, and can choose the wrong order."], "values": {"filled_shells": {"Ta 5d": {"electrons_per_atom": 2.7, "centre_eV": -5.05, "lower_mark_eV": -6.6, "upper_mark_eV": -2.0}, "Mo 4d": {"electrons_per_atom": 4.2, "centre_eV": -3.75, "lower_mark_eV": -6.3, "upper_mark_eV": -0.3}, "N 2p": {"electrons_per_atom": 4.3, "centre_eV": -4.25, "lower_mark_eV": -6.2, "upper_mark_eV": -2.3}}, "states_at_the_fermi_level_per_eV_per_atom": 0.24, "mean_states_per_eV_per_atom_in_ranges_from_the_fermi_level": {"−1.5 to 0 eV": 0.13, "−0.3 to 0 eV": 0.28, "0 to 0.3 eV": 0.29, "0 to 1.5 eV": 0.31}, "shares_at_the_fermi_level_percent": {"Mo 4d": 31, "Ta 5d": 31, "N 2p": 22, "Ca 3d": 11, "the rest": 4}, "states_at_the_fermi_level_per_eV_per_atom_of_its_element": {"Ca 3d": 0.14, "Ta 5d": 0.38, "Mo 4d": 1.14, "N 2p": 0.099}}, "structure": {"cell": {"a": 6.238, "c": 16.745}, "sites": [["Ca", "9d", 0.5, 0, 0.5], ["Ta", "9e", 0.5, 0, 0], ["Mo", "3a", 0, 0, 0], ["N", "6c", 0, 0, 0.2625], ["N", "18h", 0.1644, 0.8356, 0.5994]], "relaxed_in": "r²SCAN", "starting_structure": "a calculated one from the Alexandria database"}, "ground_state": {"method": "r²SCAN", "program": "our DFT code", "energy_above_hull_meV_per_atom": 91, "magnetic_order": "antiferromagnetic"}, "notes_on_the_results": {"notes": ["Within 1.5 eV of the Fermi level the density of states, per eV and atom and averaged over about 0.1 eV, is highest (0.37) at +1.25 eV. Within 1.5 eV of the Fermi level it is lowest (0.006) at −1.40 eV."]}, "run_times": {"this_property": ["Our DFT code, r²SCAN single point with density of states, 2 runs (30 atoms, 144 k-points, 880-point k-mesh for the density of states, spin-polarised): 6.5 to 6.8 min each on 16 vCPUs (Intel Xeon).", "Of these, the runs added for the analysis of the shells (methods run: r²SCAN) used 1.8 vCPU-hours.", "Of these, the runs added for the analysis of the Fermi level (methods run: r²SCAN) used 1.7 vCPU-hours.", "A calculation may also rest on runs that weren't added for it."]}}